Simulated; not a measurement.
{"formula": "SnNbMoO6", "space_group": "P4_2nm", "property": "magnetocrystalline anisotropy and orbital moments", "method": {"name": "r²SCAN with spin–orbit coupling, in the projected form, by second variation, without the spins' canting", "program": "dft", "known_error": "On insulators with first-row d³ or high-spin d⁵ ions in our tests, it missed the measured anisotropy by up to 0.35 meV per magnetic atom. On eight of those in the DFT code, second variation missed by up to 0.13 meV, which was half of that crystal's measured value, and gave the wrong sign for one with a tiny anisotropy. r²SCAN has no unique form for spins that can tilt. On 60 random magnets with small cells, in the DFT code but with older PAW data and coarser k-meshes, the spin–orbit part in its multicollinear form, which we trust less, differed from the projected form's by a median of 21%, and had the other sign for 6."}, "notes": ["These values belong to the calculated collinear order, which may well not be the real one, and another order would have others.", "With 4d and 5d ions we have set three insulators against measurements, whose sizes are uncertain by a factor of two or three. For SrRu₂O₆ and NaOsO₃ r²SCAN gave the measured easy axis, but a smaller size, by up to about five times, or fifteen with canting left out. For (NH₄)₂ReF₆, with rubidium standing in for its ammonium, it gave about twice the size that a powder's susceptibility suggests, and the other sign.", "The anisotropy is for 0 K, and includes the dipolar energy. We haven't tested the orbital moments against measurements.", "The remaining notes are on the crystal's structure and ground state.", "The gap in r²SCAN+U may be too narrow, but a U on Mo or W can also open a gap in a crystal that is really a metal.", "r²SCAN+U can choose the wrong magnetic order, or give one to a crystal that really has none."], "values": {"anisotropy_constant_MJ_per_m3": -0.78, "anisotropy_energy_meV_per_magnetic_atom": -0.53, "easy_plane_at_right_angles_to": "c", "direction_is_clear_of_the_known_error": true, "orbital_moments_μB": {"spins along c": {"Nb": -0.002, "Mo": -0.061}, "spins along a": {"Nb": -0.005, "Mo": -0.064}}}, "structure": {"cell": {"a": 4.781, "c": 9.5}, "sites": [["Sn", "2a", 0, 0, 0], ["Nb", "2a", 0, 0, 0.3359], ["Mo", "2a", 0, 0, 0.6672], ["O", "4c", 0.1876, 0.1876, 0.1716], ["O", "4c", 0.196, 0.196, 0.4889], ["O", "4c", 0.202, 0.202, 0.8376]], "relaxed_in": "r²SCAN+U (U = 2.7 eV on Mo)", "starting_structure": "a calculated one from the Alexandria database"}, "ground_state": {"method": "r²SCAN+U", "program": "dft", "energy_above_hull_meV_per_atom": 16, "magnetic_order": "antiferromagnetic"}, "notes_on_the_results": {"notes": ["In the calculated order, spins are parallel out to 4.78 Å, and opposed in all of the Mo–Mo pairs at 5.83 Å and in none at 6.76 Å. The real crystal's pattern can be another.", "Spin–orbit coupling is added to the collinear state by second variation. In r²SCAN the spin moments within atomic spheres are Nb ±0.05, Mo ±1.65 μB. This calculation leaves out the U, so its moments and gap differ from the ground state's. Without spin–orbit coupling, and on a rough k-mesh, the gap is about 0.7 eV.", "The spins lie in the plane at right angles to c. Along c they cost 0.53 meV per magnetic atom more, so K = −0.78 MJ/m³.", "In meV per magnetic atom, the energy along a less that along c is made of −0.50 from spin–orbit coupling in second variation and −0.02 from the dipolar fields between the atoms (without a sample's shape). Half the change in each element's spin–orbit energy is Sn +0.01, Nb +0.04, Mo −0.55, O −0.01. That splits what two elements cause together equally between them, and would add up to the first part if second order were exact.", "Orbital moments are means over a site's atoms, projected on orthogonalised (Löwdin) atomic orbitals, in second variation, and positive where parallel to the atom's spin.", "The dipolar part is summed over the spin density of the run without spin–orbit coupling. It leaves out each atom's field on itself, taking an atom to be all the points that lie nearest to it. With touching spheres as the atoms, it would be −0.03 meV per magnetic atom, in place of −0.02.", "In its projected form, r²SCAN sees the spin density only along the direction that is being tested, so a tilt of the spins away from that direction has no exchange field. Symmetry lets the spins cant when they lie along some of these directions. The projected form leaves out the energy of that canting, which can exceed the whole anisotropy, and reverse its sign. Second variation in the multicollinear form, which includes canting but can also give an ion a false anisotropy, above all one of spin ½, would make the whole energy along a less that along c −0.57 meV per magnetic atom, in place of −0.53.", "The finest k-mesh has 512 points, with a smearing of 0.05 eV. The directions are compared by their free energies at that smearing. The PAW data and the cutoff, of 594 eV, are the defaults of the DFT code."]}, "run_times": {"this_property": ["r²SCAN single point, 2 runs (18 atoms, spin-polarised): 32 s (64 k-points) and 40 s (75 k-points) on 4 vCPUs (Intel Xeon).", "NumPy and SciPy, dipolar sum over the spin density: 13 s on 4 vCPUs (Intel Xeon).", "r²SCAN single point with force-theorem magnetic anisotropy, continued from the converged state, 3 runs (18 atoms, 64 k-points, spin-polarised): from 90 s to 5.4 min (512-point k-mesh for the non-self-consistent bands) on 4 vCPUs (Intel Xeon), summing to 12 min.", "Together these used 53 vCPU-minutes."]}}